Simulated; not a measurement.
{"formula": "Hg3ZrS2Cl6", "space_group": "P2_1/c", "property": "electric field gradients and quadrupole couplings", "method": {"name": "r²SCAN+rVV10", "program": "dft", "known_error": "These runs use's own PAW data, which differ from the ground state's."}, "notes": ["The gradients are for atoms at rest. Vzz is the tensor's principal value of largest size. A coupling is the size of eQVzz/h, for the isotope's tabulated quadrupole moment Q (Stone, IAEA, INDC(NDS)-0833, 2021). A site's number counts its element's sites in the structure's order.", "Spin–orbit coupling is left out, which can move the gradients at and beside Hg. In our tests it moved some heavy elements' by next to nothing, and Bi's in Bi₂Se₃ by over half.", "The remaining notes are on the crystal's structure and ground state.", "The gap of a halide in r²SCAN+rVV10 is typically 25 to 35% too narrow, by our tests."], "values": {"sites": {"Hg1": {"Vzz_1e21_V_per_m2": -54.8, "asymmetry": 0.04, "Vzz_axis": "towards a neighbouring S", "isotope": "201Hg", "quadrupole_coupling_size_MHz": 513, "highest_NQR_line_MHz": 257}, "Hg2": {"Vzz_1e21_V_per_m2": -61.4, "asymmetry": 0.1, "Vzz_axis": "towards a neighbouring S", "isotope": "201Hg", "quadrupole_coupling_size_MHz": 574, "highest_NQR_line_MHz": 288}, "Zr": {"Vzz_1e21_V_per_m2": 2.06, "asymmetry": 0.31, "isotope": "91Zr", "quadrupole_coupling_size_MHz": 8.77, "highest_NQR_line_MHz": 2.58}, "S": {"Vzz_1e21_V_per_m2": -8.76, "asymmetry": 0.15, "isotope": "33S", "quadrupole_coupling_size_MHz": 14.7, "highest_NQR_line_MHz": 7.38}, "Cl1": {"Vzz_1e21_V_per_m2": 6.32, "asymmetry": 0.6, "isotope": "35Cl", "quadrupole_coupling_size_MHz": 12.5, "highest_NQR_line_MHz": 6.62}, "Cl2": {"Vzz_1e21_V_per_m2": 5.92, "asymmetry": 0.36, "isotope": "35Cl", "quadrupole_coupling_size_MHz": 11.7, "highest_NQR_line_MHz": 5.97}, "Cl3": {"Vzz_1e21_V_per_m2": 5.59, "asymmetry": 0.18, "isotope": "35Cl", "quadrupole_coupling_size_MHz": 11.0, "highest_NQR_line_MHz": 5.55}}}, "structure": {"cell": {"a": 6.546, "b": 7.337, "c": 12.95, "beta": 92.29}, "sites": [["Hg", "2a", 0, 0, 0], ["Hg", "4e", 0.0081, 0.1971, 0.2631], ["Zr", "2d", 0.5, 0, 0.5], ["S", "4e", 0.1633, 0.5435, 0.6688], ["Cl", "4e", 0.1738, 0.6432, 0.9397], ["Cl", "4e", 0.3544, 0.0548, 0.6702], ["Cl", "4e", 0.3697, 0.2049, 0.9342]], "relaxed_in": "r²SCAN+rVV10", "starting_structure": "a measured one from the Crystallography Open Database"}, "ground_state": {"method": "r²SCAN+rVV10", "program": "dft", "energy_above_hull_meV_per_atom": 0, "magnetic_order": "none"}, "notes_on_the_results": {"notes": ["We haven't compared a gradient at Hg1 and Hg2 with measurement, so the known error doesn't cover it."]}, "run_times": {"this_property": ["r²SCAN+rVV10 single point with electric field gradients (24 atoms, 64 k-points): 41 s on 4 vCPUs (Intel Xeon)."]}}